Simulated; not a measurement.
{"formula": "LiCN", "space_group": "Pnma", "property": "band gap", "method": {"name": "HSE06, without phonons or spin–orbit coupling, but for the values that name the coupling", "program": "dft"}, "structure": {"cell": {"a": 8.694, "b": 3.66, "c": 6.582}, "sites": [["Li", "4c", 0.1241, 0.25, 0.024], ["C", "4c", 0.3062, 0.25, 0.2387], ["N", "4c", 0.4052, 0.25, 0.3585]], "relaxed_in": "r²SCAN", "starting_structure": "a measured one from the Crystallography Open Database"}, "values": {"band_gap_eV": 7.31, "gap_type": "direct", "valence_top_at": "Γ", "conduction_bottom_at": "Γ", "least_direct_gap_eV": 7.31, "band_gap_with_spin_orbit_eV": 7.31}, "ground_state": {"method": "r²SCAN", "program": "dft", "energy_above_hull_meV_per_atom": 308, "band_gap_eV": 6.12, "magnetic_order": "none"}, "notes_on_the_results": {"notes": ["Spin–orbit coupling doesn't change the gap in r²SCAN on this structure, and so is taken not to change HSE06's."], "on_the_method": {"known_error": "In our tests on 19 crystals other than halides to which it gave over 6 eV, HSE06 missed the measured gap, mostly an edge of absorption, by 0.65 eV on average, and was usually too narrow."}}, "run_times": {"this_property": ["HSE06 single point with band energies (12 atoms, 45 k-points, bands at 9 k-points): 16 s on 16 vCPUs (AMD EPYC).", "r²SCAN+SOC single point with band energies (12 atoms, 48 k-points, with a search for the band edges over many further k-points): 6 s on 16 vCPUs (AMD EPYC).", "Together these used 5.9 vCPU-minutes.", "Of these, the runs added for a study of the band edges with spin–orbit coupling (methods run: r²SCAN+SOC) used 96 vCPU-seconds.", "A calculation may also rest on runs that weren't added for it."]}}